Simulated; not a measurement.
{"formula": "MnMoF6", "space_group": "P-1", "property": "altermagnetism and spin splitting", "method": {"name": "r²SCAN+U (U = 1.7 eV on Mn and 2.7 eV on Mo)", "program": "dft", "known_error": "Its classing of a given order agreed with a second analysis for all 137 antiferromagnets in our tests, so it is as sure as the calculated order and structure."}, "notes": ["These values belong to the calculated collinear order, which may well not be the real one, and another order would have others.", "The remaining notes are on the crystal's structure and ground state.", "The gap in r²SCAN+U may be too narrow, but a U on Mo or W can also open a gap in a crystal that is really a metal.", "r²SCAN+U can choose the wrong magnetic order, or give one to a crystal that really has none.", "With a U, an order of the d orbitals can distort a crystal far more than it really does."], "caution": "The crystal's structure or ground state is in some doubt; see the notes after the results.", "values": {"is_altermagnet": false, "largest_spin_moment_within_a_sphere_μB": 4.21}, "structure": {"cell": {"a": 5.189, "b": 5.231, "c": 5.658, "alpha": 62.96, "beta": 62.72, "gamma": 60.74}, "sites": [["Mn", "1a", 0, 0, 0], ["Mo", "1h", 0.5, 0.5, 0.5], ["F", "2i", 0.1377, 0.7321, 0.7412], ["F", "2i", 0.2565, 0.614, 0.2659], ["F", "2i", 0.3822, 0.1266, 0.7461]], "relaxed_in": "r²SCAN+U (U = 1.7 eV on Mn and 2.7 eV on Mo)", "starting_structure": "a calculated one from the Open Quantum Materials Database"}, "ground_state": {"method": "r²SCAN+U", "program": "dft", "energy_above_hull_meV_per_atom": 0, "magnetic_order": "antiferromagnetic", "kind_of_order_is_decided_in_this_method": false}, "notes_on_the_results": {"notes": ["In the calculated order, spins are opposed in all of the Mn–Mo pairs at 3.84 Å and in half at 3.87 Å. The real crystal's pattern can be another.", "It isn't an altermagnet, since a translation takes one spin's atoms to the other's, which makes the two spins' bands the same at every k-point. None of the orders that were searched is one.", "The remaining notes are on the crystal's structure and ground state.", "The crystal's relaxation began in space group Fm-3m with 8 atoms in the primitive cell, and didn't keep that symmetry.", "The magnetic order is undecided, since the order that was lowest in rougher runs has no final run on this structure.", "The pattern of the opposed spins is in doubt, since the order that was lowest in rougher runs seems to lack a change of structure by which the ground state gained."]}}